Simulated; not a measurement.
{"formula": "LaCo4Ga", "space_group": "P6/mmm", "property": "magnetic ground state among collinear orders", "method": {"name": "r²SCAN", "program": "dft", "known_error": "On metals of V to Ni other than oxides and halides in our tests, it told rightly whether a magnet has a net moment or is an antiferromagnet in 82 of 96, made strong magnets' net moments 14% too large on average, and gave moments to 13 of 22 that have no magnetic order. Its competing phases and elements may have used any of our builds. Put on one zero, their energies agreed within 0.13 meV per atom in nine of ten, but about one magnetic run in fifty ended in another state."}, "notes": ["The moments are spins alone, and a site's is that within a sphere whose radius is about 0.4 of its atom's shortest bond.", "A label such as La1 counts that element's sites, in the structure's order.", "r²SCAN puts the magnetic metals Cr, Fe and Co too low in energy beside many of their compounds, so one that has been made can seem unstable, most of all where that element is among its competing phases.", "Plain r²SCAN's moments in the antiferromagnetic metals that we tested were about right where the measured ones are large, but 1 to 2 μB too high where those are about 2 μB or less. Plain r²SCAN also gives moments, small or large, to many metals that have no magnetic order."], "caution": "Some of these results are doubtful; see the notes after them.", "structure": {"cell": {"a": 8.954, "c": 3.956}, "sites": [["La", "1a", 0, 0, 0], ["La", "2c", "1/3", "2/3", 0], ["Co", "6j", 0.3122, 0, 0], ["Co", "6m", 0.165, 0.33, 0.5], ["Ga", "3g", 0.5, 0, 0.5]], "relaxed_in": "r²SCAN", "starting_structure": "a guess, made by putting other elements into another crystal's structure, and relaxing or resizing it with learned potentials"}, "values": {"magnetic_order": "antiferromagnetic", "kind_of_order_is_decided_in_this_method": true, "net_moment_μB_per_formula_unit": 0.0, "site_moments_μB": {"La1": [0.19, -0.19], "La2": [0.05, -0.05], "Co1": [1.72, -1.72, 1.66, -1.66], "Co2": [1.77, -1.77], "Ga": [0.07, -0.07, 0.0]}, "list_of_orders": [{"order": "the ground state's order (spins opposed in none of the Co1–Co2 pairs at 2.42 Å, 2/3 of the Co1–Co1 pairs at 3.41 Å and none of the Co2–Co2 pairs at 5.14 Å)", "energy_meV_per_magnetic_atom": -15.0}, {"order": "parallel spins", "energy_meV_per_magnetic_atom": 0}, {"order": "spins opposed in 1/6 of the Co1–Co2 pairs at 2.42 Å, 1/3 of the Co1–Co1 pairs at 3.41 Å and none of the Co2–Co2 pairs at 5.14 Å", "energy_meV_per_magnetic_atom": 51}]}, "ground_state": {"method": "r²SCAN", "program": "dft", "energy_above_hull_meV_per_atom": 96}, "notes_on_the_results": {"notes": ["By their coarse meshes of k-points, the list's energies can be several meV off.", "Learned potentials relaxed some other structures of this formula and put them higher, and DFT didn't calculate them, so one may still be lower.", "Spins are parallel out to 2.80 Å, and opposed in 2/3 of the Co1–Co1 pairs at 3.36 Å and in none at 3.96 Å.", "This is the lowest state found from 50 collinear starts. The list's distances and energies, per Co, are from rougher runs with fewer k-points, on the structure relaxed from parallel spins. With the two compared states relaxed and with the full k-points, this state lies 16.9 meV per Co below parallel spins. The list leaves out further states, from +60 up.", "In its magnetic order, a distortion strains the crystal by up to 0.2%, which is averaged out in the structure that is given."]}}